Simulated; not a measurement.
{"formula": "YPtCuGa2", "space_group": "P4/nmm", "property": "orbital make-up of the electronic states", "method": {"name": "r²SCAN, with Löwdin's projections of the states", "program": "our DFT code", "known_error": "In our tests on 61 crystals, our DFT code and VASP agreed within 0.05 eV on a centre and 1 point on a share nine times in ten, but another choice of orbitals often changes a share by 10 to 60% of itself, and typically moves a centre by 0.1 eV, or by 0.3 for an early metal's d and 0.7 for a metal's p."}, "notes": ["Our DFT code projects the states on free atoms' orbitals, made orthogonal by Löwdin's method, and our own script averages over energy, so counts and shares are approximate.", "A shell's centre is the mean energy of the middle 80% of its filled states, over all its element's atoms, and its marks are the means around their 10% and 90% points. Its count includes its share of the bonds, so a formally empty shell has one too.", "Energies are from the Fermi level, and states are counted down to −12 eV, or −17 for Y 4d, Ga 4s and Ga 4p. A shell may have gaps between its marks, so its centre is a mean and needn't be a level. Weight in a distant band can pull a mark far out, and the centre too.", "Densities of states are of both spins, and are converged to about 5%, except beside narrow peaks and in dips. Those at the Fermi level are averaged over about 0.1 eV, so beside a steep edge they take in its tail.", "The rest of the states lies in shells that aren't named, such as most elements' outer s, or in no orbital, as between the atoms. Most metals' empty p shells aren't projected on, so their neighbours' counts and shares take in part of that weight.", "The d shell of Y is wide enough to take in part of the neighbours' states, so its weight in the filled states and at the Fermi level can be too high.", "These states are calculated without spin–orbit coupling, which would split Pt 5d."], "structure": {"origin_choice": 2, "cell": {"a": 4.125, "c": 10.432}, "sites": [["Y", "2c", 0.25, 0.25, 0.2435], ["Pt", "2c", 0.25, 0.25, 0.6411], ["Cu", "2a", 0.75, 0.25, 0], ["Ga", "2b", 0.75, 0.25, 0.5], ["Ga", "2c", 0.25, 0.25, 0.8775]], "relaxed_in": "r²SCAN", "starting_structure": "a calculated one from the Open Quantum Materials Database"}, "values": {"filled_shells": {"Y 4d": {"electrons_per_atom": 1.9, "centre_eV": -2.57, "lower_mark_eV": -6.9, "upper_mark_eV": -0.2}, "Pt 5d": {"electrons_per_atom": 9.0, "centre_eV": -3.82, "lower_mark_eV": -5.3, "upper_mark_eV": -2.3}, "Cu 3d": {"electrons_per_atom": 9.7, "centre_eV": -3.29, "lower_mark_eV": -4.1, "upper_mark_eV": -2.5}, "Ga 4s": {"electrons_per_atom": 1.2, "centre_eV": -6.88, "lower_mark_eV": -9.4, "upper_mark_eV": -1.7}, "Ga 4p": {"electrons_per_atom": 2.4, "centre_eV": -3.18, "lower_mark_eV": -6.9, "upper_mark_eV": -0.4}}, "states_at_the_fermi_level_per_eV_per_atom": 0.56, "mean_states_per_eV_per_atom_in_ranges_from_the_fermi_level": {"−1.5 to 0 eV": 0.49, "−0.3 to 0 eV": 0.52, "0 to 0.3 eV": 0.5, "0 to 1.5 eV": 0.38}, "shares_at_the_fermi_level_percent": {"Ga 4p": 41, "Y 4d": 33, "Pt 5d": 12, "Cu 3d": 5, "Ga 4s": 3, "the rest": 7}, "states_at_the_fermi_level_per_eV_per_atom_of_its_element": {"Y 4d": 0.91, "Pt 5d": 0.32, "Cu 3d": 0.13, "Ga 4s": 0.045, "Ga 4p": 0.57}}, "ground_state": {"method": "r²SCAN", "program": "our DFT code", "energy_above_hull_meV_per_atom": 38, "magnetic_order": "none"}, "notes_on_the_results": {"notes": ["Within 1.5 eV of the Fermi level the density of states, per eV and atom and averaged over about 0.1 eV, is highest (0.56) at the Fermi level. Within 1.5 eV of the Fermi level it is lowest (0.29) at +1.15 eV."]}, "run_times": {"this_property": ["Our DFT code, r²SCAN single point with density of states (10 atoms, 324 k-points, 1,792-point k-mesh for the density of states): 19 s on 16 vCPUs (AMD EPYC)."]}}